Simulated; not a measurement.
{"formula": "NiCrCl6", "space_group": "P-31m", "property": "band gap", "method": {"name": "HSE06, without phonons or spin–orbit coupling", "program": "The DFT code, with its own PAW data", "known_error": "In our tests on 44 magnetic insulators of 3d metals, HSE06 missed the measured gap, mostly an edge of absorption, by 0.7 eV on average, and was usually too wide."}, "notes": ["HSE06 can hold up moments and open a false gap in a compound that is really a metal, as many with one d electron or a mixed valence are.", "The remaining notes are on the crystal's structure and ground state.", "r²SCAN+U+rVV10 can choose the wrong magnetic order, or give one to a crystal that really has none."], "caution": "The crystal's structure or ground state is in some doubt; see the notes after the results.", "structure": {"cell": {"a": 5.965, "c": 5.782}, "sites": [["Ni", "1a", 0, 0, 0], ["Cr", "1b", 0, 0, 0.5], ["Cl", "6k", 0.307, 0, 0.2514]], "relaxed_in": "r²SCAN+U+rVV10 (U = 2.4 eV on Ni and 1 eV on Cr)", "starting_structure": "a calculated one from the Alexandria database"}, "values": {"band_gap_eV": 0.11, "gap_type": null, "least_direct_gap_eV": null, "sizes_of_the_largest_moments_within_atomic_spheres_μB": {"Cr": 2.81, "Ni": 1.26}}, "ground_state": {"method": "r²SCAN+U+rVV10", "program": "dft", "energy_above_hull_meV_per_atom": 123, "band_gap_eV": 0.0, "magnetic_order": "ferromagnetic", "kind_of_order_is_decided_in_this_method": false}, "notes_on_the_results": {"notes": ["By itself the majority spin has a gap of 0.11 eV, and the minority spin one of 3.36.", "The band edges were sought over the whole zone, but the least direct gap wasn't.", "HSE06's state is the lowest that the DFT code found in a search among other orbitals, spin states and valences, in the ground state's cell and magnetic order.", "It lies 5.8 meV per atom below the state that HSE06 reaches without a search, which has no gap.", "Its orbitals appear to be complex ones, which carry currents even without spin–orbit coupling, since the DFT code gave up the symmetry between k and −k for them.", "Exact exchange can favour those in a structure that is held symmetric, whereas a distortion might favour real orbitals, with another gap.", "The search can miss a lower state, and doesn't try orders of the charges or orbitals that need a larger cell.", "The gap is from a k-mesh of 96 points, and changes by under 1% on one of 288.", "The remaining notes are on the crystal's structure and ground state.", "The magnetic order is undecided, since the lowest states are too close to rank with confidence.", "The Ni ions lie on a symmetry axis and, by a rough count from the net moment, may have their d level partly filled. Uniform strains that split it led to no clearly lower state, but no run started from a Jahn–Teller distortion that alternates from ion to ion. So r²SCAN+U+rVV10 could have missed a gap that needs such a distortion, or an order of the orbitals or charges.", "The crystal comes out as a metal with its U, which suits insulators: a U favours moments, and an order of charges or orbitals that would open a gap can be missed."]}, "run_times": {"this_property": ["HSE06 single point (8 atoms, 96 k-points, spin-polarised): 1.9 min on 16 vCPUs (Intel Xeon).", "HSE06 search for a lower state of the electrons (8 atoms, 96 k-points, spin-polarised): 7.4 min on 16 vCPUs (Intel Xeon).", "HSE06 single point with a search for the band edges (8 atoms, 96 k-points, spin-polarised): 65 s on 16 vCPUs (Intel Xeon).", "HSE06 single point with a search for the band edges, on a denser k-mesh (8 atoms, 288 k-points, spin-polarised): 2.1 min on 16 vCPUs (Intel Xeon).", "Together these used 3.3 vCPU-hours."]}}